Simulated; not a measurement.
{"formula": "UPb", "space_group": "I4_1/amd", "property": "electric field gradients and quadrupole couplings", "method": {"name": "r²SCAN", "program": "dft", "known_error": "In our tests on 74 crystals, none a known magnet or with a U, 83 quadrupole couplings lay typically 10% from the measured ones, but small ones can be far off, and in four salts with nearly degenerate d orbitals Fe's Mössbauer splittings were mostly 1.6 to 3 times too large."}, "notes": ["The gradients are for atoms at rest. Vzz is the tensor's principal value of largest size.", "Spin–orbit coupling is left out, which can move the gradients at and beside U and Pb. In our tests it moved some heavy elements' by next to nothing, and Bi's in Bi₂Se₃ by over half.", "We haven't compared a gradient at Pb with measurement, so the known error doesn't cover it.", "The gradients are those of the magnetic state, whose order, uneven filling of the orbitals or slight distortion can give a site a gradient or an asymmetry that the structure's symmetry forbids. Where it makes a site's atoms differ, the largest is given.", "The remaining notes are on the crystal's structure and ground state.", "A real form can lie above another if it is made at high pressure or temperature. DFT can also misrank two forms, as r²SCAN puts rutile above anatase, and hcp Co above bcc.", "A partly filled 5f shell has several states in r²SCAN, and a calculation can end in one that is up to 0.1 eV per atom above the lowest, with another gap and another ranking of the magnetic orders. In our tests, r²SCAN's volumes for metals with moments on uranium ran from 4% too small to 7% too large.", "DFT can miss strong correlation in the 5f bands of uranium, so the real states at the Fermi level may be quite different.", "r²SCAN can give a metal moments that are too large, or that the real one lacks, and can choose the wrong order."], "caution": "The crystal's structure or ground state is in some doubt; see the notes after the results.", "values": {"sites": {"U": {"Vzz_1e21_V_per_m2": null}, "Pb": {"Vzz_1e21_V_per_m2": 47.0, "asymmetry": 0.04, "Vzz_axis": "along c"}}}, "structure": {"origin_choice": 2, "cell": {"a": 4.617, "c": 11.023}, "sites": [["U", "4a", 0, 0.75, 0.125], ["Pb", "4b", 0, 0.25, 0.375]], "relaxed_in": "r²SCAN", "starting_structure": "a measured one from the Crystallography Open Database"}, "ground_state": {"method": "r²SCAN", "program": "dft", "energy_above_hull_meV_per_atom": 87, "magnetic_order": "antiferromagnetic"}, "notes_on_the_results": {"notes": ["In 10²¹ V/m², Vzz comes out as +17.2 (asymmetry 0.02) at U. That isn't given as a value, since the f shell may be partly filled, and this calculation can't be relied on for which of its orbitals are filled.", "By Löwdin's projections, Pb's p orbital along the axis of Vzz holds 0.74 electrons, and the two across it 0.95 each on average. These counts move charge from anions to cations, so they compare only between sites with like neighbours, and to about 0.03 electron. In our tests such counts followed large changes of a gradient, but not always those of about 10%.", "The remaining notes are on the crystal's structure and ground state.", "Its volume ends 7% larger than in the measured structure from which it began, which is beyond the usual error.", "The crystal lies 87 meV per atom above another structure of this formula, one built by analogy in space group P4/mmm.", "The ground state's moments on uranium are the spins alone, without the orbital moments that spin–orbit coupling brings. The real moments on uranium, and their order, may be quite different, and in many such metals they vanish.", "Relaxing the crystal in its magnetic order failed or led to another order, so its structure is not its own minimum."]}, "run_times": {"this_property": ["r²SCAN single point with electric field gradients, 2 runs (8 atoms, spin-polarised): 3.1 min (864 k-points) and 5.5 min (1,728 k-points) on 16 vCPUs (AMD EPYC).", "r²SCAN single point (8 atoms, 480 k-points, spin-polarised): 1.9 min on 16 vCPUs (AMD EPYC).", "Together these used 2.8 vCPU-hours."]}}